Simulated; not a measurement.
{"formula": "DyAlO3", "space_group": "Pnma", "property": "elastic stiffness", "method": {"name": "r²SCAN, from the stresses under strains of about 1% with the atoms relaxed, at 0 K", "program": "our DFT code", "known_error": "In our tests of r²SCAN on semiconductors and insulators without moments, the bulk modulus was typically 6% from the measured one (167 crystals), and the shear modulus 4%, mostly too high (57)."}, "notes": ["The constants are the independent ones, in Voigt's notation, with x along a and y in the plane of a and b.", "The first three moduli are a polycrystal's, as Hill's means of Reuss's and Voigt's bounds, and they give the sound speeds and the Debye temperature. The hydrostatic bulk modulus is a single crystal's, in the limit of zero pressure. The minimum conductivity is Cahill's estimate of what vibrations alone would carry in the same solid fully disordered, at high temperature, and isn't the crystal's.", "An elastically stable crystal can still have unstable vibrations.", "With 4f held in the core, any softening from those electrons' order or their response to a strain is left out. In our tests on 19 such crystals of trivalent lanthanides, eight of them elements, the bulk modulus was typically 4% from the measured one.", "The remaining notes are on the crystal's structure and ground state.", "Dy is calculated as trivalent, with its 4f electrons held in the core, so their moment and levels are left out. Its PAW file is pslibrary's, regenerated with an added f projector that was set by agreement with VASP.", "The gap in r²SCAN is usually too narrow, but the 4f levels that are left out, above all Pr's and Tb's, can really lie inside a wide gap, and make the real one narrower still."], "caution": "The crystal's structure or ground state is in some doubt; see the notes after the results.", "values": {"bulk_modulus_GPa": 213, "shear_modulus_GPa": 127, "young_modulus_GPa": 317, "poisson_ratio": 0.25, "elastically_stable": true, "elastic_constants_GPa": {"C11": 319, "C12": 140, "C13": 135, "C22": 363, "C23": 150, "C33": 396, "C44": 149, "C55": 108, "C66": 173}, "density_g_per_cm3": 7.78, "hydrostatic_bulk_modulus_GPa": 212, "bulk_modulus_bounds_GPa": [212, 214], "shear_modulus_bounds_GPa": [124, 130], "universal_anisotropy_index": 0.23, "bulk_over_shear_modulus": 1.68, "young_moduli_along_x_y_z_GPa": [247, 277, 312], "linear_compressibilities_along_x_y_z_per_TPa": [1.94, 1.47, 1.31], "longitudinal_sound_speed_km_per_s": 7.01, "transverse_sound_speed_km_per_s": 4.04, "mean_sound_speed_km_per_s": 4.48, "debye_temperature_K": 617, "minimum_lattice_thermal_conductivity_W_per_m_K": 1.8}, "measured": ["Measured: density 7.702 g/cm³ (perovskite, from unit-cell volume)."], "structure": {"cell": {"a": 5.319, "b": 7.371, "c": 5.171}, "sites": [["Dy", "4c", 0.0531, 0.25, 0.4874], ["Al", "4a", 0, 0, 0], ["O", "4c", 0.4786, 0.25, 0.5844], ["O", "8d", 0.207, 0.5446, 0.7069]], "relaxed_in": "r²SCAN", "starting_structure": "a calculated one from the Materials Project"}, "ground_state": {"method": "r²SCAN", "program": "our DFT code", "energy_above_hull_meV_per_atom": 0, "magnetic_order_without_4f_moments": "none"}, "notes_on_the_results": {"notes": ["The remaining notes are on the crystal's structure and ground state.", "Learned potentials relaxed some other structures of this formula and put them higher, and DFT didn't calculate them, so one may still be lower."]}, "run_times": {"this_property": ["Our DFT code, r²SCAN relaxation in a fixed cell for the elastic constants, 7 runs (20 atoms, 96 k-points): from 12 s (1 step) to 42 s (4 steps) on 4 vCPUs, summing to 2.8 min."]}}